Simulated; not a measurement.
{"formula": "ZrCo2Ga5", "space_group": "I4/mmm", "property": "orbital make-up of the electronic states", "method": {"name": "r²SCAN, with Löwdin's projections of the states", "program": "our DFT code", "known_error": "In our tests on 61 crystals, our DFT code and VASP agreed within 0.05 eV on a centre and 1 point on a share nine times in ten, but another choice of orbitals often changes a share by 10 to 60% of itself, and typically moves a centre by 0.1 eV, or by 0.3 for an early metal's d and 0.7 for a metal's p."}, "notes": ["Our DFT code projects the states on free atoms' orbitals, made orthogonal by Löwdin's method, and our own script averages over energy, so counts and shares are approximate.", "A shell's centre is the mean energy of the middle 80% of its filled states, over all its element's atoms, and its marks are the means around their 10% and 90% points. Its count includes its share of the bonds, so a formally empty shell has one too.", "Energies are from the Fermi level, and states are counted down to −12 eV, or −17 for Zr 4d, Ga 4s and Ga 4p. A shell may have gaps between its marks, so its centre is a mean and needn't be a level. Weight in a distant band can pull a mark far out, and the centre too.", "Densities of states are of both spins, and are converged to about 5%, except beside narrow peaks and in dips. Those at the Fermi level are averaged over about 0.1 eV, so beside a steep edge they take in its tail.", "The rest of the states lies in shells that aren't named, such as most elements' outer s, or in no orbital, as between the atoms. Most metals' empty p shells aren't projected on, so their neighbours' counts and shares take in part of that weight.", "The remaining notes are on the crystal's structure and ground state.", "r²SCAN puts the magnetic metals Cr, Fe and Co too low in energy beside many of their compounds, so one that has been made can seem unstable, most of all where that element is among its competing phases."], "caution": "The crystal's structure or ground state is in some doubt; see the notes after the results.", "structure": {"cell": {"a": 3.952, "c": 14.751}, "sites": [["Zr", "2a", 0, 0, 0], ["Co", "4e", 0, 0, 0.2374], ["Ga", "2b", 0, 0, 0.5], ["Ga", "8g", 0, 0.5, 0.1492]], "relaxed_in": "r²SCAN", "starting_structure": "a calculated one, made by putting other elements into a structure from the Materials Project or the Crystallography Open Database and relaxing it with the learned potential PET-OMat"}, "values": {"filled_shells": {"Zr 4d": {"electrons_per_atom": 3.3, "centre_eV": -2.52, "lower_mark_eV": -6.6, "upper_mark_eV": -0.5}, "Co 3d": {"electrons_per_atom": 8.0, "centre_eV": -1.71, "lower_mark_eV": -3.7, "upper_mark_eV": -0.6}, "Ga 4s": {"electrons_per_atom": 1.0, "centre_eV": -6.97, "lower_mark_eV": -10.3, "upper_mark_eV": -3.1}, "Ga 4p": {"electrons_per_atom": 2.1, "centre_eV": -4.09, "lower_mark_eV": -8.8, "upper_mark_eV": -1.2}}, "states_at_the_fermi_level_per_eV_per_atom": 0.38, "mean_states_per_eV_per_atom_in_ranges_from_the_fermi_level": {"−1.5 to 0 eV": 0.89, "−0.3 to 0 eV": 0.46, "0 to 0.3 eV": 0.36, "0 to 1.5 eV": 0.34}, "shares_at_the_fermi_level_percent": {"Co 3d": 50, "Ga 4p": 23, "Zr 4d": 20, "Ga 4s": 4, "the rest": 3}, "states_at_the_fermi_level_per_eV_per_atom_of_its_element": {"Zr 4d": 0.61, "Co 3d": 0.77, "Ga 4s": 0.024, "Ga 4p": 0.14}}, "ground_state": {"method": "r²SCAN", "program": "our DFT code", "energy_above_hull_meV_per_atom": 20, "magnetic_order": "ferromagnetic", "kind_of_order_is_decided_in_this_method": false}, "notes_on_the_results": {"notes": ["Within 1.5 eV of the Fermi level the density of states, per eV and atom and averaged over about 0.1 eV, is highest (1.45) at −1.20 eV. Within 1.5 eV of the Fermi level it is lowest (0.21) at +0.80 eV.", "The remaining notes are on the crystal's structure and ground state.", "The magnetic order is undecided, since the lowest states are too close to rank with confidence. DFT often gives a metal weak moments that the real one lacks, so this one's may not be real."]}, "run_times": {"this_property": ["Our DFT code, r²SCAN single point with density of states, 2 runs (8 atoms, 17×17×17 k-mesh for the density of states, spin-polarised): 37 s (9×9×9 k-mesh) and 75 s (14×14×14 k-mesh) on 16 vCPUs (AMD EPYC)."]}}